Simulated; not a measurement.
{"formula": "CdAl4As4S", "space_group": "R3m", "property": "refractive index and optical absorption", "method": {"name": "r²SCAN by independent particles, moved to HSE06's gap, without excitons, local fields, phonons or spin–orbit coupling", "program": "dft", "known_error": "In our tests on 54 crystals with direct gaps over 1.2 eV, it missed the refractive index measured below the gap by 3% on average, while Abbe numbers were about a quarter too high, and absorption near the edge was often only half the measured."}, "notes": ["The onsets share the error of HSE06's gap. In our tests on 150 semiconductors to which it gave 1 to 4 eV, HSE06 missed the measured gap by 0.3 eV on average, and was up to about 1 eV too narrow in ionic ones.", "The remaining notes are on the crystal's structure and ground state.", "The gap in r²SCAN is typically 20 to 30% too narrow, by our tests."], "caution": "Some of these results are doubtful; see the notes after them.", "structure": {"cell": {"a": 4.029, "c": 49.658}, "sites": [["Cd", "3a", 0, 0, 0], ["Al", "3a", 0, 0, 0.1995], ["Al", "3a", 0, 0, 0.4012], ["Al", "3a", 0, 0, 0.5988], ["Al", "3a", 0, 0, 0.8002], ["As", "3a", 0, 0, 0.1498], ["As", "3a", 0, 0, 0.549], ["As", "3a", 0, 0, 0.7505], ["As", "3a", 0, 0, 0.948], ["S", "3a", 0, 0, 0.3555]], "relaxed_in": "r²SCAN", "starting_structure": "a calculated one, made by putting other elements into a structure from the Materials Project or the Crystallography Open Database and relaxing it with the learned potential PET-OMat"}, "values": {"refractive_index_at_long_wavelengths": 2.74, "electronic_permittivity": 7.49, "refractive_index_at_589_nm": 2.98, "refractive_index_at_589_nm_by_polarisation": {"across c": 2.97, "along c": 3.01}, "birefringence_at_long_wavelengths": 0.023, "birefringence_at_589_nm": 0.037, "abbe_number": null, "onset_of_direct_absorption_at_1_per_μm_eV": 2.56, "onset_above_band_gap_eV": 0.3, "onset_of_direct_absorption_at_10_per_μm_eV": 3.55, "direct_absorption_at_589_nm_per_μm": 0, "efficiency_of_an_ideal_solar_cell_0.5_μm_thick_by_direct_absorption_percent": 10.9}, "ground_state": {"method": "r²SCAN", "program": "dft", "energy_above_hull_meV_per_atom": 0, "magnetic_order": "none"}, "notes_on_the_results": {"notes": ["Every transition is moved up by 0.32 eV, which makes the least direct gap 2.38 eV, as in HSE06. The band gap in HSE06 is 2.26 eV, and without phonons nothing is absorbed between the two.", "The transition across r²SCAN's least direct gap, at Γ, is allowed: its Kane energy 2|p|²/m is 4.7 eV, as a mean over polarisations (7.1 across c and 0.00 along c). That is summed over the 2 transitions within about 0.03 eV of the lowest.", "Some polarisation reaches 1 per μm at 2.46 eV, and at 2.62 eV all of them do, a spread of 0.16 eV. By axis, it is first reached at 2.46 eV across c and 2.62 eV along c.", "Up to 9 eV, the mean ε₂, smoothed, has a peak of 21 at 5.0 eV.", "The mean index rises by 0.2359 from 656 to 486 nm, for an Abbe number of 8.4, which doesn't count, since the crystal absorbs at or near those wavelengths.", "Sunlight (AM1.5G) offers 9.6 mA/cm² above the band gap of 2.26 eV, of which a film 500 nm thick on a mirror, with no reflection at its front, absorbs 6.1. With only the radiative loss of a perfect absorber with that gap, a film's efficiency would be 10.9%.", "Spin–orbit coupling, which is left out, narrows the band gap by 0.09 eV, and may move the onsets by as much."]}, "run_times": {"this_property": ["HSE06 single point with band energies (10 atoms, 49 k-points, bands at 1 k-point): 25 s on 16 vCPUs (AMD EPYC).", "r²SCAN single point with independent-particle optics, 2 runs (10 atoms, 100 k-points): 10 s (1 k-point for the optics, 18 empty bands) and 1.7 min (44 empty bands) on 4 vCPUs (AMD EPYC).", "Together these used 14 vCPU-minutes."]}}